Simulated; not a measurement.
{"formula": "Ti2Se3", "space_group": "R-3c", "property": "plasma frequency and Fermi velocity", "method": {"name": "r²SCAN", "program": "The DFT code and BoltzTraP2 26.3.1", "known_error": "In our tests on 28 metals, its plasma frequencies missed the measured ones by 13% in the median and were mostly too high, most of all in the magnets Fe and FeSn, at 1.7 and 2.6 times the measured."}, "notes": ["BoltzTraP2 interpolated the bands from 891 irreducible k-points. The sums over the Fermi surface are at 300 K, without spin–orbit coupling. The plasma frequency is Drude's, unscreened. All electrons are taken to have one mean free path λ, which isn't calculated. Correlations that make electrons heavier are left out.", "These are the figures of the magnetic order that is given, and can change much with that order.", "The remaining notes are on the crystal's structure and ground state.", "Without a U, r²SCAN can turn an insulating sulfide or selenide with moments into a metal, as r²SCAN did GaV₄S₈ in our tests, though most such metals had no gap in HSE06 either.", "r²SCAN can give a metal moments that are too large, or that the real one lacks, and can choose the wrong order."], "caution": "Some of these results are doubtful; see the notes after them.", "structure": {"cell": {"a": 6.331, "c": 18.106}, "sites": [["Ti", "12c", 0, 0, 0.1636], ["Se", "18e", 0.3305, 0, 0.25]], "relaxed_in": "r²SCAN", "starting_structure": "a calculated one from the Alexandria database"}, "values": {"plasma_frequency_eV": 0.67, "rms_fermi_velocity_1e5_m_per_s": 1.56, "resistivity_times_mean_free_path_1e-16_ohm_m2": 211, "lowest_plasma_frequency_eV": 0.65, "highest_plasma_frequency_eV": 0.68, "resistivity_times_mean_free_path_along_best_axis_1e-16_ohm_m2": 198, "resistivity_times_mean_free_path_along_worst_axis_1e-16_ohm_m2": 218, "spin_polarisation_of_current_percent": 100}, "ground_state": {"method": "r²SCAN", "program": "dft", "energy_above_hull_meV_per_atom": 51, "magnetic_order": "ferromagnetic"}, "notes_on_the_results": {"notes": ["The plasma frequency is 0.68 eV in the ab plane and 0.65 along c, with a root mean square of 0.67.", "The resistivity times λ is 218 × 10⁻¹⁶ Ω m² in the ab plane and 198 along c, with a harmonic mean of 211.", "The mean plasma frequency is 0.67 eV for the majority spin and 0.00 eV for the minority spin, which add in squares. In these sums the two spins have 0.15 and 0.00 states per eV and atom. With one relaxation time, the current's spin polarisation is 100%, in favour of the majority spin.", "In this method it has few carriers, whose number rests on a slight overlap of the bands, so these figures are only rough.", "The remaining notes are on the crystal's structure and ground state.", "The crystal lies 51 meV per atom above another structure of this formula, one from OQMD in space group P2_1/m.", "The Ti ions lie on a symmetry axis and, by a rough count from the net moment, may have their d level partly filled, and no run started from a Jahn–Teller distortion that alternates from ion to ion. So r²SCAN could have missed a gap that needs such a distortion, or an order of the orbitals or charges."]}, "run_times": {"this_property": ["r²SCAN single point with band energies, 8 runs (10 atoms, 448 k-points, spin-polarised): from 26 s (bands at 446 k-points) to 55 s (bands at 320 k-points) on 16 vCPUs, summing to 4.7 min.", "BoltzTraP2, band interpolation and Boltzmann transport, 4 runs (10 atoms, 10 bands): from 4 s (49 irreducible k-points) to 7 s (891 irreducible k-points) on 4 vCPUs (AMD EPYC), summing to 20 s.", "Together these used 76 vCPU-minutes."]}}